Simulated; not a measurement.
{"series": "Reduction of Cr(III) with n × fluoride, at a net charge of +3 − n, to Cr(II), with no proton", "what_changes": "the number of ligands, n", "about": "These values are gathered from the members' own records, and the series may have further members that aren't given here. A pair of members is compared in the methods that have both. The methods disagree on it if two put it in opposite orders, each by more than any stated margin, and it's otherwise too close to tell if one is within that margin. Signs are counted likewise. A percentage is null where the mean size is within the margin. Agreement between methods doesn't show that they're right.", "quantities": [{"quantity": "standard potential against the hydrogen electrode, in V, with 12 outer waters", "methods_and_checks": ["Single points in def2-TZVPD and SMD water, with any CCSD(T) in a local approximation (DLPNO) and near its basis limit, on B3LYP-D4's structures and vibrations of the lowest forms that a learned potential proposed, at 25 °C. Any CCSD(T) has ωB97M-V's outer waters. All methods share their arrangements, which scatter by about 6 kJ/mol a solute, so small differences between members may be chance. Against 76 potentials that were measured, or follow from measured constants, ωB97M-V's values with 12 outer waters were 0.20 V off on average (34% of their mean size), with a mean error of +0.12. The other methods' average misses were: PBE0-D3(BJ) 0.19, r²SCAN-D4 0.31, CCSD(T) 0.08 (on 12). Between like-charged cases that differ only in the ion or the ligand, the 104 changes were off by 35% of their measured mean size, and 96% of the 83 of 0.2 V or more had the right sign. Within one oxidation state, the 46 changes were off by 14% of their measured mean size, and 100% of the 35 of 0.2 V or more had the right sign. The check of ωB97M-V, whose marks were 0.3 V, 50% and 85%, was passed."], "members": [{"member": "n = 1", "note": "[CrF(H₂O)₅]²⁺ + e⁻ ⇌ [CrF(H₂O)₅]⁺.", "ωB97M-V": -0.46, "PBE0-D3(BJ)": -0.41, "r²SCAN-D4": -0.95}, {"member": "n = 2", "note": "[CrF₂(H₂O)₄]⁺ + e⁻ ⇌ [CrF₂(H₂O)₃] + H₂O.", "ωB97M-V": -0.58, "PBE0-D3(BJ)": -0.47, "r²SCAN-D4": -0.99}, {"member": "n = 3", "note": "[CrF₃(H₂O)₃] + e⁻ ⇌ [CrF₃(H₂O)₂]⁻ + H₂O. Its record lists a doubt.", "ωB97M-V": -0.77, "PBE0-D3(BJ)": -0.64, "r²SCAN-D4": -1.13}, {"member": "n = 4", "note": "[CrF₄(H₂O)₂]⁻ + e⁻ ⇌ [CrF₄(H₂O)]²⁻ + H₂O.", "ωB97M-V": -1.0, "PBE0-D3(BJ)": -0.93, "r²SCAN-D4": -1.47}], "agreement": {"margin": 0.05, "all methods": {"on_each_member's_sign": {"agree": 4, "disagree": 0}, "on_each_pair's_order": {"agree": 5, "disagree": 0, "too_close_to_tell": 1}}, "PBE0-D3(BJ) against ωB97M-V": {"on_each_member's_sign": {"agree": 4, "disagree": 0}, "on_each_pair's_order": {"agree": 6, "disagree": 0}, "mean_difference": 0.09, "mean_absolute_difference_as_percent_of_the_mean_size": 12.8, "mean_absolute_difference_in_changes_between_members_as_percent_of_their_mean_size": 15.5}, "r²SCAN-D4 against ωB97M-V": {"on_each_member's_sign": {"agree": 4, "disagree": 0}, "on_each_pair's_order": {"agree": 5, "disagree": 0, "too_close_to_tell": 1}, "mean_difference": -0.432, "mean_absolute_difference_as_percent_of_the_mean_size": 61.6, "mean_absolute_difference_in_changes_between_members_as_percent_of_their_mean_size": 24.9}}}, {"quantity": "standard potential against the hydrogen electrode, in V, with no outer waters", "methods_and_checks": ["Single points in def2-TZVPD and SMD water, with any CCSD(T) in a local approximation (DLPNO) and near its basis limit, on B3LYP-D4's structures and vibrations of the lowest forms that a learned potential proposed, at 25 °C. Each species' form was chosen by ωB97M-V, allowing for outer waters, and so needn't be its lowest without them, or in another method. Against 76 potentials that were measured, or follow from measured constants, ωB97M-V's values with no outer waters were 0.47 V off on average (83% of their mean size), with a mean error of +0.43. The other methods' average misses were: PBE0-D3(BJ) 0.36, r²SCAN-D4 0.27, LC-ωPBE-D3(BJ) 0.44, CCSD(T) 0.29 (on 12). Between like-charged cases that differ only in the ion or the ligand, the 104 changes were off by 29% of their measured mean size, and 99% of the 83 of 0.2 V or more had the right sign. Within one oxidation state, the 46 changes were off by 18% of their measured mean size, and 100% of the 35 of 0.2 V or more had the right sign. The check of ωB97M-V, whose marks were 0.3 V, 50% and 85%, was missed."], "members": [{"member": "n = 1", "note": "[CrF(H₂O)₅]²⁺ + e⁻ ⇌ [CrF(H₂O)₅]⁺.", "ωB97M-V": 0.03, "PBE0-D3(BJ)": -0.14, "r²SCAN-D4": -0.62, "LC-ωPBE-D3(BJ)": -0.05}, {"member": "n = 2", "note": "[CrF₂(H₂O)₄]⁺ + e⁻ ⇌ [CrF₂(H₂O)₃] + H₂O.", "ωB97M-V": -0.35, "PBE0-D3(BJ)": -0.48, "r²SCAN-D4": -0.96, "LC-ωPBE-D3(BJ)": -0.37}, {"member": "n = 3", "note": "[CrF₃(H₂O)₃] + e⁻ ⇌ [CrF₃(H₂O)₂]⁻ + H₂O. Its record lists a doubt.", "ωB97M-V": -0.71, "PBE0-D3(BJ)": -0.82, "r²SCAN-D4": -1.29, "LC-ωPBE-D3(BJ)": -0.71}, {"member": "n = 4", "note": "[CrF₄(H₂O)₂]⁻ + e⁻ ⇌ [CrF₄]²⁻ + 2 H₂O.", "ωB97M-V": -1.1, "PBE0-D3(BJ)": -1.15, "r²SCAN-D4": -1.64, "LC-ωPBE-D3(BJ)": -1.03}], "agreement": {"margin": 0.05, "all methods": {"on_each_member's_sign": {"agree": 3, "disagree": 0, "too_close_to_tell": 1}, "on_each_pair's_order": {"agree": 6, "disagree": 0}}, "PBE0-D3(BJ) against ωB97M-V": {"on_each_member's_sign": {"agree": 3, "disagree": 0, "too_close_to_tell": 1}, "on_each_pair's_order": {"agree": 6, "disagree": 0}, "mean_difference": -0.115, "mean_absolute_difference_as_percent_of_the_mean_size": 21.0, "mean_absolute_difference_in_changes_between_members_as_percent_of_their_mean_size": 10.1}, "r²SCAN-D4 against ωB97M-V": {"on_each_member's_sign": {"agree": 3, "disagree": 0, "too_close_to_tell": 1}, "on_each_pair's_order": {"agree": 6, "disagree": 0}, "mean_difference": -0.595, "mean_absolute_difference_as_percent_of_the_mean_size": 108.7, "mean_absolute_difference_in_changes_between_members_as_percent_of_their_mean_size": 9.6}, "LC-ωPBE-D3(BJ) against ωB97M-V": {"on_each_member's_sign": {"agree": 3, "disagree": 0, "too_close_to_tell": 1}, "on_each_pair's_order": {"agree": 6, "disagree": 0}, "mean_difference": -0.0075, "mean_absolute_difference_as_percent_of_the_mean_size": 7.8, "mean_absolute_difference_in_changes_between_members_as_percent_of_their_mean_size": 12.5}}}]}